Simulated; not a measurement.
{"formula": "Y3NiZn3", "space_group": "Imm2", "property": "orbital make-up of the electronic states", "method": {"name": "r²SCAN, with Löwdin's projections of the states", "program": "our DFT code", "known_error": "In our tests on 61 crystals, our DFT code and VASP agreed within 0.05 eV on a centre and 1 point on a share nine times in ten, but another choice of orbitals often changes a share by 10 to 60% of itself, and typically moves a centre by 0.1 eV, or by 0.3 for an early metal's d and 0.7 for a metal's p."}, "notes": ["Our DFT code projects the states on free atoms' orbitals, made orthogonal by Löwdin's method, and our own script averages over energy, so counts and shares are approximate.", "A shell's centre is the mean energy of the middle 80% of its filled states, over all its element's atoms, and its marks are the means around their 10% and 90% points. Its count includes its share of the bonds, so a formally empty shell has one too.", "In our tests against measurement (in arXiv:1505.05245 and arXiv:2007.11150), r²SCAN put the d states of Zn and Cd 1.6 to 3.2 eV too high.", "Energies are from the Fermi level, and states are counted down to −12 eV, or −17 for Y 4d and Zn 3d. A shell may have gaps between its marks, so its centre is a mean and needn't be a level. Weight in a distant band can pull a mark far out, and the centre too.", "Densities of states are of both spins, and are converged to about 5%, except beside narrow peaks and in dips. Those at the Fermi level are averaged over about 0.1 eV, so beside a steep edge they take in its tail.", "The rest of the states lies in shells that aren't named, such as most elements' outer s, or in no orbital, as between the atoms. Most metals' empty p shells aren't projected on, so their neighbours' counts and shares take in part of that weight.", "The d shell of Y is wide enough to take in part of the neighbours' states, so its weight in the filled states and at the Fermi level can be too high."], "caution": "The crystal's structure or ground state is in some doubt; see the notes after the results.", "structure": {"cell": {"a": 3.763, "b": 4.33, "c": 18.34}, "sites": [["Y", "2a", 0, 0, 0], ["Y", "2a", 0, 0, 0.3703], ["Y", "2b", 0, 0.5, 0.1738], ["Ni", "2b", 0, 0.5, 0.6112], ["Zn", "2a", 0, 0, 0.544], ["Zn", "2a", 0, 0, 0.8188], ["Zn", "2b", 0, 0.5, 0.7421]], "relaxed_in": "r²SCAN", "starting_structure": "a guess, made by putting other elements into a known structure and scaling its cell"}, "values": {"filled_shells": {"Y 4d": {"electrons_per_atom": 2.4, "centre_eV": -1.73, "lower_mark_eV": -4.9, "upper_mark_eV": -0.2}, "Ni 3d": {"electrons_per_atom": 8.9, "centre_eV": -1.88, "lower_mark_eV": -2.5, "upper_mark_eV": -1.2}, "Zn 3d": {"electrons_per_atom": 9.9, "centre_eV": -7.29, "lower_mark_eV": -7.6, "upper_mark_eV": -7.0}}, "states_at_the_fermi_level_per_eV_per_atom": 0.78, "mean_states_per_eV_per_atom_in_ranges_from_the_fermi_level": {"−1.5 to 0 eV": 0.71, "−0.3 to 0 eV": 0.75, "0 to 0.3 eV": 0.88, "0 to 1.5 eV": 0.78}, "shares_at_the_fermi_level_percent": {"Y 4d": 61, "Ni 3d": 7, "Zn 3d": 1, "the rest": 32}, "states_at_the_fermi_level_per_eV_per_atom_of_its_element": {"Y 4d": 1.1, "Ni 3d": 0.4, "Zn 3d": 0.012}}, "ground_state": {"method": "r²SCAN", "program": "our DFT code", "energy_above_hull_meV_per_atom": 36, "magnetic_order": "ferromagnetic", "kind_of_order_is_decided_in_this_method": false}, "notes_on_the_results": {"notes": ["Within 1.5 eV of the Fermi level the density of states, per eV and atom and averaged over about 0.1 eV, is highest (0.94) at the lower end of that range. Within 1.5 eV of the Fermi level it is lowest (0.51) at −1.10 eV.", "The remaining notes are on the crystal's structure and ground state.", "The magnetic order is undecided, since a rougher run with opposed spins, which are slight within the atomic spheres, ended near or below parallel spins and wasn't followed up. DFT often gives a metal weak moments that the real one lacks, so this one's may not be real."]}, "run_times": {"this_property": ["Our DFT code, r²SCAN single point with density of states, 2 runs (7 atoms, 18×18×18 k-mesh for the density of states, spin-polarised): 3.6 min (10×10×10 k-mesh) and 5.8 min (15×15×15 k-mesh) on 16 vCPUs (AMD EPYC)."]}}